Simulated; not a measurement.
{"formula": "Sc4Co7Ge6", "space_group": "Im-3m", "property": "relaxed structure and formation energy", "method": {"name": "r²SCAN", "program": "dft", "known_error": "On magnetic metals in our tests, it missed measured formation enthalpies by 0.08 eV per atom and volumes by 2% on average."}, "notes": ["A learned potential took the relaxation's first steps, and DFT finished it. No distortion of lower symmetry was looked for, except any that an order of spins or orbitals brings, so the crystal may be unstable against one.", "The hull is built from a list of measured and predicted phases of these elements, in the same method. Most of those were relaxed by a learned potential and then loosely by DFT, which in a few left the potential's cell as it was.", "In our tests the cohesive energies of 22 transition metals missed by 0.4 eV per atom on average, and a compound carries its elements' errors in proportion.", "The states at the Fermi level are averaged over about 0.1 eV.", "A label such as Co1 counts that element's sites, in the structure's order.", "The formation energy is relative to hcp Sc (ferromagnetic in r²SCAN, unlike the real metal; the moments lower it by about 40 meV per atom), ferromagnetic fcc Co (lower in r²SCAN than its usual form) and diamond Ge.", "Our list of phases has no other structure of this formula, so none was compared.", "r²SCAN puts the magnetic metals Cr, Fe and Co too low in energy beside many of their compounds, so one that has been made can seem unstable, most of all where that element is among its competing phases. In our tests, the formation energies of CoSb, Co₂P, Zr₂Co, HfCo₂, FeGe, FeSi and Cr₃Si lay about 0.1 to 0.2 eV per atom above measured ones, but those of Pt's alloys with Cr or Fe (CrPt₃, FePt, FePt₃ and Fe₃Pt) lay about as far below.", "r²SCAN can give a metal moments that are too large, or that the real one lacks, and can choose the wrong order."], "caution": "Some of these results are doubtful; see the notes after them.", "structure": {"cell": {"a": 7.806}, "sites": [["Sc", "8c", 0.25, 0.25, 0.25], ["Co", "2a", 0, 0, 0], ["Co", "12d", 0.25, 0, 0.5], ["Ge", "12e", 0.3155, 0, 0]], "relaxed_in": "r²SCAN", "before_relaxation": {"source": "a calculated one from the Materials Project", "space_group": "Im-3m", "cell": {"a": 7.854}, "sites": [["Sc", "8c", 0.25, 0.25, 0.25], ["Co", "2a", 0, 0, 0], ["Co", "12d", 0.25, 0, 0.5], ["Ge", "12e", 0.3174, 0, 0]]}}, "values": {"formation_energy_eV_per_atom": -0.536, "energy_above_hull_meV_per_atom": 0, "cohesive_energy_eV_per_atom": 4.8, "band_gap_eV": 0.0, "states_at_fermi_level_per_eV_per_atom": 0.3, "unenhanced_sommerfeld_coefficient_mJ_per_K2_per_mol_of_atoms": 0.71, "density_g_per_cm3": 7.18, "volume_Å3_per_atom": 13.99, "magnetic_order": "antiferromagnetic", "kind_of_order_is_decided_in_this_method": true, "net_moment_μB_per_formula_unit": 0.0, "dimensions_of_bonding": 3, "is_polar": false, "nearest_neighbours_Å": {"Co–Ge": 2.43, "Sc–Co": 2.76}, "neighbours": {"Sc": "6 Co at 2.76 Å and 6 Ge at 2.81 Å [distorted cuboctahedron]", "Co1": "6 Ge at 2.46 Å [octahedron]", "Co2": "4 Ge at 2.43 Å, 4 Sc at 2.76 Å and 4 Co at 2.76 Å [distorted cuboctahedron]", "Ge": "5 Co (4 at 2.43 and 1 at 2.46 Å) and 4 Sc at 2.81 Å"}, "shortest_distances_of_other_pairs_Å": {"Ge–Ge": 2.88, "Sc–Sc": 3.9}, "lowest_mixture_of_other_formulas": [{"formula": "ScCoGe", "space_group": "Pnma", "share_of_atoms": 0.706, "formation_energy_eV_per_atom": -0.686, "structure_is_from": "the Materials Project"}, {"formula": "CoGe", "space_group": "Pnma", "share_of_atoms": 0.235, "formation_energy_eV_per_atom": -0.104, "structure_is_by_analogy": true}, {"formula": "Co", "share_of_atoms": 0.059}], "energy_above_that_mixture_meV_per_atom": -27}, "notes_on_the_results": {"notes": ["The relaxed crystal is itself among the listed phases, one from the Materials Project, and the Materials Project or the COD lists a sample in its space group.", "A non-collinear magnetic order, of which none was calculated, is likely to be lower.", "In its magnetic order, a distortion strains the crystal by up to 0.2%, which is averaged out in the structure that is given.", "It has no gap, as the valence and conduction bands overlap, by at least 0.27 eV."]}, "run_times": {"relaxation_and_ground_state": ["r²SCAN single point, 4 runs (17 atoms): from 11 s (6×6×6 k-mesh, light settings) to 51 s (32 k-points, spin-polarised) on 4 vCPUs, summing to 2.1 min.", "r²SCAN single point, 14 runs (spin-polarised): from 25 s (34 atoms, 108 k-points, light settings) to 5.8 min (17 atoms, 6×6×6 k-mesh, light settings) on 16 vCPUs (AMD EPYC), summing to 35 min.", "r²SCAN relaxation, 2 runs (spin-polarised): 50 s (17 atoms, 6×6×6 k-mesh, 5 steps) and 5.7 min (34 atoms, 256 k-points, 4 steps) on 16 vCPUs.", "r²SCAN single point with band energies, 3 runs (34 atoms, 256 k-points, spin-polarised): from 2.6 min (bands at 20 k-points) to 3.5 min (bands at 58 k-points) on 16 vCPUs (AMD EPYC), summing to 9.4 min.", "Together these used 14 vCPU-hours."]}}